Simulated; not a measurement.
{"formula": "Sb", "space_group": "R-3m", "property": "the elastic constants, and the bulk, shear and Young's moduli", "method": {"name": "small strains, starting from the crystal as relaxed in revPBE+D3", "program": "our DFT code", "run_in": "revPBE+D3", "as_run": ["Our DFT code strained the relaxed crystal, in revPBE+D3."], "in_general": "The cell is strained slightly along each independent direction, its atoms are relaxed, and the elastic constants are read from the stresses, in the ground state's own method and magnetic order. The moduli are Hill's means for a dense polycrystal at 0 K. They say how a perfect crystal gives at first, and nothing of when it yields or breaks. Our DFT code, VASP or ABINIT gives the forces and stresses, and our own scripts fit the constants to them. Outside our DFT code they also relax the atoms, and they correct VASP's stress for its cutoff."}, "notes": ["Our DFT code strained the relaxed crystal, in revPBE+D3."], "caution": "Some of these results are doubtful; see the notes after them.", "values": {"bulk_modulus_in_GPa": 51, "shear_modulus_in_GPa": 36, "Young's_modulus_in_GPa": 87}, "structure": {"cell": {"a": 4.293, "c": 10.823}, "sites": [["Sb", "6c", 0, 0, 0.2383]], "relaxed_in": "revPBE+D3", "starting_structure": "a measured one from the Crystallography Open Database"}, "notes_on_the_results": {"notes": ["Elastic constants in GPa (atoms relaxed under strains of about 2%, x along a and y in the plane of a and b): C₁₁ = 113, C₁₂ = 24.6, C₁₃ = 32.8, C₃₃ = 64.3, C₄₄ = 57.4, C₁₄ = −33.1.", "A polycrystal, by Hill's mean: bulk modulus 50.9 GPa, shear modulus 35.9 GPa, Young's modulus 87.2 GPa, Poisson's ratio 0.21. The crystal is so anisotropic that the mean is only a rough guide, since Reuss's and Voigt's bounds put the shear modulus between 26.6 and 45.1 GPa."]}, "run_times": {"this_calculation": ["Our DFT code, revPBE+D3 relaxation in a fixed cell for the elastic constants, 4 runs (2 atoms, 19×19×19 k-mesh): from 27 s (3 steps) to 75 s (5 steps) on 16 vCPUs, summing to 3.6 min."]}}